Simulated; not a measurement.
{"formula": "TaI2Cl2", "space_group": "Immm", "property": "point defect", "of": {"defect": "interstitial H"}, "method": {"name": "r²SCAN+rVV10 supercell at one k-point, searched from several starting structures in PBEsol, corrected for its size, and set against HSE06's band edges", "program": "VASP 6.6.1, with our DFT code for the band edges and the permittivity, our DFT code for the search for higher spins, and pydefect 0.10.1 for the correction"}, "notes": ["Charges from +1 to −1 were calculated, in a supercell of 50 atoms whose images lie 11.1 Å apart. There, at one mean-value k-point, away from Γ, VASP relaxed 14 defect structures with PBEsol, and then, with r²SCAN+rVV10, the best at each charge that the defect held. A relaxation stops, often at its first step in the second functional, once it is predicted to gain under 4 meV more in the first or 8 meV in the second, and that gain is counted. One that runs out of steps may have up to 50 meV left. The size correction (after Kumagai and Oba) uses a static permittivity of 5.5 to 11.0 by axis.", "H₂ is taken as no richer than at 1000 K and 1 bar, and all else is at 0 K. Steam and hydrogen's other gaseous compounds are counted only as solids at 0 K, so in a crystal that hydrogen reduces easily the true formation energy is higher.", "Only its likeliest places were calculated, so a lower one may have been missed. Only the nearest neighbours are listed, so longer bonds may be left out.", "The remaining notes are on the crystal's structure and ground state.", "The gap of a halide in r²SCAN+rVV10 is typically 25 to 35% too narrow, by our tests."], "values": {"host_band_gap_eV": 2.0, "stable_charges": [1, 0], "further_charges_may_be_stable": true, "transition_levels": [{"charges": "+1/0", "above_valence_band_eV": 1.14, "below_conduction_band_eV": 0.86}], "formation_energy_with_fermi_level_at_valence_band_top_eV": {"+1": 0.61, "0": 1.75, "-1": 3.85}, "formation_energy_with_fermi_level_in_mid_gap_eV": 1.61, "growth_for_these_energies": {"favours_the_defect": "most", "chemical_potentials_from_elements_at_0_K_eV": {"H": -0.71}, "in_equilibrium_with": ["H₂ gas at 1000 K and 1 bar"]}, "unpaired_electrons": {"+1": 0, "0": 1}, "capture_of_a_carrier": {"charge_before": 0, "captures": "hole", "zero_phonon_line_eV": 1.14, "relaxation_energy_eV": 0.28, "mean_phonon_energy_meV": null, "huang_rhys_factor": null, "classical_barrier_to_nonradiative_capture_eV": null, "emission_peak_if_radiative_eV": 0.87, "emission_width_at_300_K_eV": 0.29}}, "structure": {"cell": {"a": 7.503, "b": 8.182, "c": 9.816}, "sites": [["Ta", "4e", 0.208, 0, 0], ["I", "4i", 0, 0, 0.231], ["I", "4j", 0.5, 0, 0.1936], ["Cl", "8n", 0.23, 0.2826, 0]], "relaxed_in": "r²SCAN+rVV10", "starting_structure": "a calculated one from the Materials Project"}, "ground_state": {"method": "r²SCAN+rVV10", "program": "our DFT code", "energy_above_hull_meV_per_atom": 0, "magnetic_order": "none"}, "notes_on_the_results": {"notes": ["Aligned by the mean electrostatic potential, HSE06's valence-band top lies 0.38 eV below r²SCAN+rVV10's, and its conduction-band bottom 0.27 eV above r²SCAN+rVV10's, whose gap is 1.35 eV with the supercell's settings. These values leave out spin–orbit coupling, which narrows the ground state's gap by 0.06 eV. Unless it is said below, a deep level stays put while those edges move, so its depth changes by that edge's shift.", "No negative state was found to be stable in the gap (though the crossing (0/−1) lies only 0.10 eV inside the conduction band).", "At a charge of +1, it has 2 Cl at 1.51 to 1.60 Å. At a charge of 0, with one unpaired electron and 82% of the atoms' spin on two Ta, it has 2 Cl at 1.55 Å.", "Where a closed shell's last filled and first empty orbitals lay close in energy and were at least partly localised, our DFT code relaxed it in r²SCAN+rVV10 both without spin and as a triplet. For the charge of −1, where they lay 0.06 eV apart, the triplet puts an electron into the conduction band, and so isn't counted as a state of the defect; its total energy is 0.11 eV lower than the closed shell's. With the true, wider gap the defect might hold such a triplet, so the spin at −1 is unsure in r²SCAN+rVV10. No state with opposed spins and no net moment was sought.", "At a charge of 0 the defect can capture a hole from the valence-band top, which frees 1.14 eV. The atoms then move, and give 0.28 eV to phonons, so the emission peaks at 0.87 eV. Of that relaxation, 0.08 eV is the correction for the cell's size, mostly for the ions' polarisation beyond it. The motion and its forces are only those within the cell. By the forces that set off that motion, the phonons' mean energy is 25 meV, and so the Huang–Rhys factor is 11. That makes the band 0.19 eV wide at half its height in the cold, and 0.29 eV at 300 K. The two states' parabolas cross 0.68 eV up, which is the classical barrier to capture without light. Any error in HSE06's gap passes into these energies. The atoms' path between the two charges isn't known, so the phonons' energy, the Huang–Rhys factor and the barrier can't be trusted. The hole is taken from its band's edge, though by this method it first traps itself in this crystal, by 0.31 eV, which would lower the zero-phonon line by as much. In our tests in GaN, this method's emission peaks were 0.15 to 0.9 eV too low."], "on_the_method": {"known_error": "This sort of defect wasn't checked systematically, but donors' levels deeper than 0.1 eV were 0.4 eV from measured ones on average, and anion vacancies' 0.6 eV; formation energies were 0.5 eV off for Schottky and Frenkel pairs, nearly all in halides, and a like calculation of neutral oxygen vacancies was 0.8 eV off."}}, "run_times": {"this_property": ["Our DFT code, r²SCAN single point, 2 runs (10 atoms): 8 s (3×3×3 k-mesh) and 13 s (5×5×5 k-mesh) on 4 vCPUs (AMD EPYC).", "Our DFT code, r²SCAN single point with band energies, 2 runs (10 atoms, 3×3×3 k-mesh): 11 s (bands at 24 k-points) and 18 s (bands at 55 k-points) on 4 vCPUs (AMD EPYC).", "Our DFT code, HSE06 single point with band energies (10 atoms, 4×4×4 k-mesh, bands at 2 k-points): 2.2 min on 16 vCPUs (Intel Xeon).", "Our DFT code, r²SCAN single point with band energies (10 atoms, 4×4×4 k-mesh, bands at 4 k-points): 17 s on 4 vCPUs (Intel Xeon).", "Our DFT code, r²SCAN DFPT Γ-point phonons, permittivity and Born charges with their ground state (10 atoms, 96 k-points, further k-points of its own for the field's response): 70 s on 16 vCPUs (Intel Xeon).", "pydefect, finite-size charge corrections, 17 runs: 2 to 4 s each on 4 vCPUs, summing to 45 s.", "Our DFT code, r²SCAN+rVV10 relaxation of a supercell's atoms, to compare its spins, 2 runs (51 atoms, 1 k-point): 2.3 min (3 steps) and 5.7 min (spin-polarised, 5 steps) on 4 vCPUs (Intel Xeon).", "Its runs, timed or not, include those on the perfect crystal, and any on an element, but not those behind its hull of competing phases."]}}